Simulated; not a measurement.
{"formula": "La3AsSe6", "space_group": "Cmc2_1", "property": "relaxed structure and formation energy", "method": {"name": "r²SCAN+rVV10", "program": "dft"}, "notes": ["A learned potential took the relaxation's first steps, and DFT finished it. No distortion of lower symmetry was looked for, except any that an order of spins or orbitals brings, so the crystal may be unstable against one.", "The hull is built from a list of measured and predicted phases of these elements, in the same method. Most of those were relaxed by a learned potential and then loosely by DFT, which in a few left the potential's cell as it was.", "A label such as La1 counts that element's sites, in the structure's order.", "The formation energy is relative to double hcp La, grey As and trigonal Se.", "Our list of phases has no other structure of this formula, so none was compared.", "The gap in r²SCAN+rVV10 is typically 20 to 30% too narrow, by our tests."], "structure": {"cell": {"a": 11.46, "b": 14.2, "c": 7.429}, "sites": [["La", "4a", 0, 0.1032, 0], ["La", "8b", 0.1857, 0.3997, 0.0749], ["As", "4a", 0, 0.3184, 0.6404], ["Se", "4a", 0, 0.2779, 0.2288], ["Se", "4a", 0, 0.4749, 0.8048], ["Se", "8b", 0.1617, 0.0242, 0.2876], ["Se", "8b", 0.1635, 0.2428, 0.7862]], "relaxed_in": "r²SCAN+rVV10", "before_relaxation": {"source": "a calculated one from the Alexandria database", "space_group": "Cmc2_1", "cell": {"a": 11.541, "b": 14.357, "c": 7.47}, "sites": [["La", "4a", 0, 0.1038, 0], ["La", "8b", 0.1859, 0.4006, 0.0675], ["As", "4a", 0, 0.3121, 0.6368], ["Se", "4a", 0, 0.2822, 0.2244], ["Se", "4a", 0, 0.471, 0.7902], ["Se", "8b", 0.1609, 0.0223, 0.2842], ["Se", "8b", 0.1657, 0.2401, 0.7894]]}}, "values": {"formation_energy_eV_per_atom": -1.738, "energy_above_hull_meV_per_atom": 101, "cohesive_energy_eV_per_atom": 4.93, "band_gap_eV": 1.63, "gap_is_direct": false, "least_direct_gap_eV": 1.85, "density_g_per_cm3": 5.3, "volume_Å3_per_atom": 30.22, "magnetic_order": "none", "dimensions_of_bonding": 3, "is_polar": true, "nearest_neighbours_Å": {"As–Se": 2.42, "La–Se": 2.95}, "neighbours": {"La1 and La2": "7 Se at 2.95 to 3.26 Å", "As": "4 Se (2 at 2.42, 1 at 2.54 and 1 at 3.11 Å) [AsSe₃ trigonal pyramid]", "Se1": "3 La (2 at 2.97 and 1 at 3.01 Å) and 1 As at 3.11 Å", "Se2": "1 As at 2.54 Å and 4 La (2 at 3.11 and 2 at 3.26 Å)", "Se3": "4 La at 2.95 to 3.04 Å", "Se4": "1 As at 2.42 Å and 3 La (1 at 3.09, 1 at 3.10 and 1 at 3.16 Å)"}, "lowest_mixture_of_other_formulas": [{"formula": "LaSe2", "space_group": "P2_1/c", "share_of_atoms": 0.9, "formation_energy_eV_per_atom": -2.043, "structure_is_from": "the Materials Project"}, {"formula": "As", "share_of_atoms": 0.1}], "energy_above_that_mixture_meV_per_atom": 101}, "notes_on_the_results": {"notes": ["Through its 7 Se, La1 shares edges with 8 La and 1 As, and corners with 2 La and 1 As. Through its 7 Se, La2 shares a face with 1 La, edges with 5 La and 1 As, and corners with 5 La and 3 As. Through its 4 Se, As shares edges with 3 La, and corners with 7 La.", "No moments survive from a start with parallel spins.", "The band gap is indirect, from a point near k = (0.05, 0, 0.25) to a point near k = (0, 1, 0.17). The least direct gap lies at a point near k = (0, 0.44, 0.22). Here k is in the reciprocal axes of the conventional cell."], "on_the_method": {"known_error": "On compounds with a large volume per atom in our tests, it missed measured formation enthalpies by 0.06 eV per atom and volumes by 1.7% on average. Its competing phases and elements may have used any of our builds. Put on one zero, their energies agreed within 0.13 meV per atom in nine of ten, but about one magnetic run in fifty ended in another state."}}, "run_times": {"relaxation_and_ground_state": ["The learned potential PET-MAD, first guess at the structure, which DFT may not use (20 atoms): 14 s on 4 vCPUs (AMD EPYC).", "r²SCAN+rVV10 single point, 2 runs (20 atoms): 18 s (3×3×3 k-mesh, spin-polarised) and 20 s (72 k-points) on 16 vCPUs (AMD EPYC).", "r²SCAN+rVV10 relaxation (20 atoms, 3×3×3 k-mesh, 7 steps): 25 s on 16 vCPUs (AMD EPYC).", "r²SCAN+rVV10 single point with band energies, 3 runs (20 atoms, 3×3×3 k-mesh): from 19 s (bands at 11 k-points) to 36 s (bands at 47 k-points) on 16 vCPUs (AMD EPYC), summing to 87 s.", "Together these used 41 vCPU-minutes."]}}